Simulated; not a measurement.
{"formula": "Ni2HfAl", "space_group": "Fm-3m", "property": "relaxed structure and ground state", "method": {"name": "r²SCAN+D3", "program": "dft", "in_general": "The crystal is relaxed with density functional theory in a plane-wave PAW code, using r²SCAN+D3, with spin. That is r²SCAN, a meta-GGA functional, with the D3(BJ) correction for dispersion forces. DFT starts from a learned potential's guess (PET-MAD or PET-OMat) where that lies near the starting structure, and from the starting structure too where the guess goes far. A few collinear magnetic orders are tried wherever a moment survives, and the relaxation keeps the starting symmetry unless such an order lowers it. All this is at 0 K, for perfectly ordered crystals, without zero-point energy, spin–orbit coupling or a Hubbard U. D3 adds an attraction between pairs of atoms, whose strength goes by their elements and their numbers of neighbours. It is used with Becke–Johnson damping and without its three-body term. D4 has one, but its pair terms differ too, since they depend on charges and have other fitted numbers. In the binding between layers, chains or molecules, that difference outweighed the triples in about half of 38 crystals that we compared. For some elements the pairs' strength can change abruptly with the number of neighbours, which put steps of up to 75 meV per atom in the energies of their measured crystals as we scaled the cells. Such steps turned up with Cr, Mn, Fe, Co, Ni, Ge, Mo, Tc, Ru, Pd, In, Sn, W, Re, Tl and Pb, though seldom with some of them."}, "notes": ["The dispersion term of r²SCAN+D3 can change abruptly with an atom's number of neighbours. As we scaled measured crystals' cells, this put steps of up to 15 meV per atom in the energies of some with Ni. We didn't check this crystal or its elements' references for such a step. One could make its cell and energy wrong."], "values": {"volume_Å3_per_atom": 13.59, "density_g_per_cm3": 9.86, "formation_energy_eV_per_atom": -0.645, "band_gap_eV": 0.0, "magnetic_order": "none"}, "structure": {"cell": {"a": 6.014}, "sites": [["Ni", "8c", 0.25, 0.25, 0.25], ["Hf", "4a", 0, 0, 0], ["Al", "4b", 0.5, 0.5, 0.5]], "relaxed_in": "r²SCAN+D3", "starting_structure": "a calculated one from the Materials Project", "before_relaxation": {"space_group": "Fm-3m", "cell": {"a": 6.03}, "sites": [["Ni", "8c", 0.25, 0.25, 0.25], ["Hf", "4a", 0, 0, 0], ["Al", "4b", 0.5, 0.5, 0.5]]}}, "notes_on_the_results": {"notes": ["Relaxed Ni₂HfAl: space group Fm-3m, 4 atoms in the primitive cell, 13.59 Å³ per atom, 9.86 g/cm³", "Neighbours: Ni has 4 Al at 2.60 Å, 4 Hf at 2.60 Å and 6 Ni at 3.01 Å. Hf has 8 Ni at 2.60 Å and 6 Al at 3.01 Å. Al has 8 Ni at 2.60 Å and 6 Hf at 3.01 Å.", "Formation energy: −0.645 eV per atom, from ferromagnetic fcc Ni (space group Fm-3m), hcp Hf (space group P6_3/mmc) and fcc Al (space group Fm-3m).", "Magnetism: no moments. No lower state came from starting with parallel or opposed spins.", "Band gap (r²SCAN+D3): none, so it is a metal. The density of states at the Fermi level, averaged over about 0.1 eV, is 0.66 per eV per atom."]}, "run_times": {"this_calculation": ["r²SCAN+D3 single point, 15 runs: from 3 s (4 atoms, 6×6×6 k-mesh, spin-polarised) to 8 s (8 atoms, 256 k-points, spin-polarised, light settings) on 4 vCPUs (AMD EPYC), summing to 76 s.", "r²SCAN+D3 relaxation, 2 runs (4 atoms): 4 s (9×9×9 k-mesh, 5 steps) and 9 s (16×16×16 k-mesh, 4 steps) on 4 vCPUs (AMD EPYC).", "r²SCAN+D3 single point with band energies (4 atoms, 9×9×9 k-mesh, bands at 145 k-points): 5 s on 4 vCPUs (AMD EPYC).", "s-dftd3, D3 dispersion energies at several volumes (4 atoms): 2 s on 4 vCPUs (Intel Xeon).", "Together these used 6.4 vCPU-minutes."]}}